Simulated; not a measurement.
{"formula": "MnVF5", "space_group": "C2/c", "property": "surface energy and band edges", "of": {"face": "(0 0 1)", "termination": "half a plane of MnF, with F at 0.82 Å beneath it as cut"}, "method": {"name": "r²SCAN+U (U = 1.7 eV on Mn and 1 eV on V) on a slab, with HSE06 for the band edges that are marked so", "program": "dft", "known_error": "Magnets with a gap are untested, and on ten faces of other crystals ionisation energies were on average 0.8 eV too low in r²SCAN and 0.4 eV off in HSE06, and up to 1.7 and 1.1 too low. No slab in those tests had a U."}, "notes": ["The slab was started in the crystal's magnetic order, and no other was tried at the face.", "The band edges are the crystal's own, and leave out the face's states in the gap.", "The moments are sizes, for each element's outermost atoms, however deep those lie. Each is within a sphere whose radius is about 0.4 of its atom's shortest bond, so a change in that bond at the face changes the value by that alone.", "The cut leaves half of one plane on each side, and a face that ends in a whole plane can have very different values.", "The cut breaks 10.9 Mn–F (2.04 to 2.48 Å) and 3.6 V–F (2.00 Å) bonds per nm², for the two new faces together.", "The slab is bare and stoichiometric. A learned potential (PET-OMat) chose its cut and starting positions, from which r²SCAN+U relaxed it, with its middle held. A reconstruction may have been missed.", "The remaining notes are on the crystal's structure and ground state.", "In our tests on five chlorides and bromides, the gap in r²SCAN with a U was up to 1.5 eV too narrow. We have tested no fluoride, whose gap may be several eV too narrow.", "r²SCAN+U can choose the wrong magnetic order, or give one to a crystal that really has none."], "caution": "Some of these results are doubtful; see the notes after them.", "values": {"surface_energy_J_per_m2": 0.75, "ionisation_energy_eV": 6.32, "electron_affinity_eV": 4.66, "ionisation_energy_hse06_eV": 7.38, "electron_affinity_hse06_eV": 3.94, "gap_at_face_eV": 1.48, "filled_surface_states_above_valence_top_eV": 0.18, "tensile_surface_stress_averaged_over_directions_N_per_m": -0.1, "outer_atoms_move_out_from_slab_middle_A": {"F": -0.07, "Mn": -1.09}, "moment_within_spheres_of_topmost_atoms_μB": {"Mn": 4.11, "V": 1.48}, "their_moment_within_spheres_in_the_crystal_μB": {"Mn": 4.2, "V": 1.55}}, "structure": {"cell": {"a": 8.726, "b": 6.284, "c": 7.536, "beta": 115.94}, "sites": [["Mn", "4e", 0, 0.4613, 0.25], ["V", "4a", 0, 0, 0], ["F", "4e", 0, 0.1075, 0.25], ["F", "8f", 0.0199, 0.2995, 0.9612], ["F", "8f", 0.2404, 0.0318, 0.6297]], "relaxed_in": "r²SCAN+U (U = 1.7 eV on Mn and 1 eV on V)", "starting_structure": "a calculated one from the Alexandria database", "slab": {"atoms": 84, "thickness_A": 20.3, "surface_cell": {"a": 6.28, "b": 8.73, "gamma": 90.0}}}, "ground_state": {"method": "r²SCAN+U", "program": "dft", "energy_above_hull_meV_per_atom": 6, "magnetic_order": "ferromagnetic"}, "notes_on_the_results": {"notes": ["Relaxing moves Mn atoms by up to 1.3 Å, so the values are of a face that has rearranged, and may no longer end as it was cut.", "In HSE06 the crystal and the slab may have their open shells in different states, so its band edges are less sure.", "In the slab's middle, the orbitals that have a U started from the crystal's own filling. Near its faces they went on from a thinner slab's, which had started from that too. The free atoms were slightly shaken. Some or all of the outer V ions ended in another filling than the crystal's. The outer ions' other fillings weren't searched, and one may lie lower."]}, "run_times": {"this_property": ["The learned potential PET-OMat, first guess at the structure, which DFT may not use (14 atoms): 19 s on 4 vCPUs (Intel Xeon).", "The learned potential PET-OMat, screening and relaxations of candidate slabs, 4 runs: from 98 s (at most 96 atoms, 1 face) to 7.4 min (at most 96 atoms, 15 faces) on 16 vCPUs, summing to 14 min.", "r²SCAN+U relaxation in a fixed cell, 8 runs (spin-polarised): from 19 s (14 atoms, 60 k-points, 5 steps) to 4.2 min (84 atoms, 6 k-points, cell with vacuum, 7 steps) on 16 vCPUs (AMD EPYC), summing to 18 min.", "r²SCAN+U single point, 2 runs (14 atoms, spin-polarised): 21 s (64 k-points) and 21 s (60 k-points) on 4 vCPUs (AMD EPYC).", "r²SCAN+U single point, 8 runs (spin-polarised): from 15 s (28 atoms, 48 k-points) to 2.0 min (84 atoms, 12 k-points, cell with vacuum) on 16 vCPUs (AMD EPYC), summing to 7.6 min.", "r²SCAN+U single point with band energies, 2 runs (84 atoms, spin-polarised, cell with vacuum): 4.2 min (12 k-points, bands at 20 k-points) and 4.2 min (8 k-points, bands at 22 k-points) on 16 vCPUs (AMD EPYC).", "r²SCAN+U single point with band energies (14 atoms, 45 k-points, bands at 1 k-point, spin-polarised): 13 s on 4 vCPUs (Intel Xeon).", "HSE06 single point with band energies (14 atoms, 45 k-points, bands at 4 k-points, spin-polarised): 63 s on 16 vCPUs (AMD EPYC).", "HSE06 single point, 2 runs (56 atoms, spin-polarised, cell with vacuum): 1.8 h (4 k-points) and 4.4 h (6 k-points) on 16 vCPUs (AMD EPYC).", "Together these used 111 vCPU-hours.", "These runs were for 3 cuts of its faces together."]}}